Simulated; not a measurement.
{"formula": "Ni5Zn2Sn", "space_group": "I4/mmm", "property": "optical response and colour of a metal", "method": {"name": "r²SCAN", "program": "dft", "known_error": "In our tests on 21 metals, its reflectance near 633 nm missed the measured one by 4 percentage points in the median, but by 19 to 28 in copper, TiN and AuAl₂, and in an earlier test by 38 in VN."}, "notes": ["The spectrum is that of independent particles, without local fields or spin–orbit coupling. The free electrons' damping isn't calculated, but taken as 0.1 eV. The transitions between bands are smeared by 0.1 eV, and their lifetimes, which would smooth peaks and dips, are left out.", "A reflectance is a flat surface's at normal incidence, and the colour is that of its mirror reflection in daylight. They and ε are means over polarisations. The film is free-standing and has that mean ε, and the sunlight is AM1.5G. The sphere is far smaller than the wavelength, and a value for a range is a mean over photon energy.", "The lowest plasmon is taken as the first energy at which ε₁ rises through zero with an ε₂ under 2, or under 5 if that zero is sharp. The strongest peak of energy loss can lie far higher. Over 8 eV ε₁ often grazes zero, so the plasmon can be many eV wide, and another zero could have counted. Its energy hasn't been tested against measurement."], "values": {"unscreened_plasma_energy_of_free_electrons_eV": 4.86, "least_unscreened_plasma_energy_over_polarisations_eV": 4.38, "polarisation_of_plasmon_and_onset": "along c", "lowest_plasmon_eV": 15.51, "interband_onset_eV": null, "reflectance_percent": {"450 nm": 43, "550 nm": 54, "633 nm": 63, "650 nm": 64}, "permittivity_at_633_nm": {"ε1": -8.4, "ε2": 14}, "interband_ε2": {"0.5 eV": 46, "0.75 eV": 37, "1 eV": 38, "1.25 eV": 39, "1.5 eV": 27, "2 eV": 13, "3 eV": 8.1, "5 eV": 8.5}, "plasmonic_quality_−ε1/ε2_at_633_nm": 0.6, "colour_CIELAB": {"L*": 79, "a*": 2, "b*": 12, "C*": 13}, "sunlight_absorbed_by_an_opaque_piece_percent": 39, "daylight_through_a_10_nm_film_percent": 36, "width_of_hyperbolic_range_eV": 0.0, "absorption_of_a_small_sphere_in_water_um2_per_um3": {"400 to 700 nm": 24, "700 to 1350 nm": 4.4}, "mean_interband_ε2_from_800_to_2500_nm": 37}, "structure": {"cell": {"a": 3.778, "c": 13.522}, "sites": [["Ni", "2a", 0, 0, 0], ["Ni", "8g", 0, 0.5, 0.1312], ["Zn", "4e", 0, 0, 0.2475], ["Sn", "2b", 0, 0, 0.5]], "relaxed_in": "r²SCAN", "starting_structure": "a calculated one from the Alexandria database"}, "ground_state": {"method": "r²SCAN", "program": "dft", "energy_above_hull_meV_per_atom": 22, "magnetic_order": "none"}, "notes_on_the_results": {"notes": ["The free electrons' plasma energy is 4.86 eV (4.4 across c and 5.7 along c). The plasmon is given for light polarised along c, where the crystal conducts best. That polarisation's ε₁ first rises through zero at 3.16 eV, but with an ε₂ of 8.2 that is too damped to count as a plasmon. The lowest zero that is sharp, or has little loss, is the plasmon at 15.51 eV.", "Up to 8 eV, the mean ε₂ of the transitions between bands has a local peak of 13 at 4.6 eV. For light polarised along c, the ε₂ of the transitions between bands is already over 1 at 0.3 eV, the lowest energy that is looked at, so no onset is given. A clear window, in which it stays under 1 just above the plasmon, is looked for only where the plasmon lies under 5 eV.", "At 633 nm, depending on the polarisation, it reflects 60% across c and 68% along c, a contrast of 8 points.", "Between 0.5 and 5 eV, a small sphere of it in water absorbs with its most prominent peak at 3.36 eV, where its cross-section for each volume is 32 μm² per μm³ and ε is 0.27 + 7.7i for the polarisation that absorbs most. By 5 eV that cross-section has risen further, to 61. The sphere's plasmon needs ε₁ near −3.5 and a small ε₂.", "From 2.79 eV to 3.15 eV, ε₁ is negative for one polarisation and positive for another, and that is the widest of several such stretches. But to count as hyperbolic it has to be larger in size than ε₂ in both, and no such range is 0.05 eV wide. Within that stretch it comes nearest at 2.97 eV, where ε is 0.85 + 8.3i across c and −0.85 + 7.9i along c."]}, "run_times": {"this_property": ["r²SCAN single point with independent-particle optics (8 atoms, 800 k-points, 400-point k-mesh for the optics, 123 bands, k·p interpolation between the k-points): 79 s on 4 vCPUs (AMD EPYC)."]}}